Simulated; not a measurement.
{"formula": "ScTi2InC", "space_group": "P4/mmm", "property": "relaxed structure and formation energy", "method": {"name": "r²SCAN", "program": "dft", "known_error": "On alloys and other crystals with few anions or none in our tests, it missed measured formation enthalpies by 0.05 eV per atom and volumes by 1.5% on average. Its competing phases and elements may have used any of our builds. Put on one zero, their energies agreed within 0.13 meV per atom in nine of ten, but about one magnetic run in fifty ended in another state."}, "notes": ["A learned potential took the relaxation's first steps, and DFT finished it. No distortion of lower symmetry was looked for, except any that an order of spins or orbitals brings, so the crystal may be unstable against one.", "The hull is built from a list of measured and predicted phases of these elements, in the same method. Most of those were relaxed by a learned potential and then loosely by DFT, which in a few left the potential's cell as it was.", "In our tests the cohesive energies of 22 transition metals missed by 0.4 eV per atom on average, and a compound carries its elements' errors in proportion.", "The states at the Fermi level are averaged over about 0.1 eV.", "Our list of phases has no other structure of this formula, so none was compared."], "caution": "Some of these results are doubtful; see the notes after them.", "structure": {"cell": {"a": 4.263, "c": 4.479}, "sites": [["Sc", "1a", 0, 0, 0], ["Ti", "2e", 0, 0.5, 0.5], ["In", "1c", 0.5, 0.5, 0], ["C", "1b", 0, 0, 0.5]], "relaxed_in": "r²SCAN", "before_relaxation": {"source": "a calculated one from the Alexandria database", "space_group": "P4/mmm", "cell": {"a": 4.281, "c": 4.483}, "sites": [["Sc", "1a", 0, 0, 0], ["Ti", "2e", 0, 0.5, 0.5], ["In", "1c", 0.5, 0.5, 0], ["C", "1b", 0, 0, 0.5]]}}, "values": {"formation_energy_eV_per_atom": -0.669, "energy_above_hull_meV_per_atom": 32, "cohesive_energy_eV_per_atom": 5.35, "band_gap_eV": 0.0, "states_at_fermi_level_per_eV_per_atom": 0.49, "unenhanced_sommerfeld_coefficient_mJ_per_K2_per_mol_of_atoms": 1.15, "density_g_per_cm3": 5.46, "volume_Å3_per_atom": 16.28, "magnetic_order": "antiferromagnetic", "kind_of_order_is_decided_in_this_method": true, "net_moment_μB_per_formula_unit": 0.0, "dimensions_of_bonding": 3, "is_polar": false, "nearest_neighbours_Å": {"Ti–C": 2.13, "Sc–C": 2.24, "Sc–In": 3.01}, "neighbours": {"Sc": "2 C at 2.24 Å (180° apart), 4 In at 3.01 Å and 8 Ti at 3.09 Å", "Ti": "2 C at 2.13 Å (180° apart), 4 Ti at 3.01 Å, 4 Sc at 3.09 Å and 4 In at 3.09 Å", "In": "4 Sc at 3.01 Å and 8 Ti at 3.09 Å [cuboctahedron]", "C": "4 Ti at 2.13 Å and 2 Sc at 2.24 Å [CTi₄Sc₂ octahedron]"}, "lowest_mixture_of_other_formulas": [{"formula": "Ti3InC", "space_group": "Pm-3m", "share_of_atoms": 0.667, "formation_energy_eV_per_atom": -0.645, "structure_is_from": "the Materials Project"}, {"formula": "Sc3InC", "space_group": "Pm-3m", "share_of_atoms": 0.333, "formation_energy_eV_per_atom": -0.812, "structure_is_from": "the Materials Project"}], "energy_above_that_mixture_meV_per_atom": 32}, "notes_on_the_results": {"notes": ["The formation energy is relative to hcp Sc (ferromagnetic in r²SCAN, unlike the real metal; the moments lower that metal by about 40 meV per Sc atom), ω-Ti (lower in r²SCAN than its usual form), tetragonal In and graphite.", "Only some starts reach its moments, and DFT often gives such a metal moments that the real one lacks, so this one's may not be real."]}, "run_times": {"relaxation_and_ground_state": ["The learned potential PET-MAD, first guess at the structure, which DFT may not use (5 atoms): 15 s on 4 vCPUs (AMD EPYC).", "r²SCAN single point, 14 runs: from 5 s (5 atoms, 384 k-points, light settings) to 36 s (10 atoms, 512 k-points, spin-polarised) on 4 vCPUs (AMD EPYC), summing to 3.1 min.", "r²SCAN relaxation (5 atoms, 432 k-points, 4 steps): 10 s on 4 vCPUs (AMD EPYC).", "r²SCAN relaxation (10 atoms, 512 k-points, spin-polarised, 4 steps): 27 s on 16 vCPUs (AMD EPYC).", "r²SCAN single point with band energies (10 atoms, 512 k-points, bands at 144 k-points, spin-polarised): 25 s on 16 vCPUs (AMD EPYC).", "Together these used 28 vCPU-minutes."]}}